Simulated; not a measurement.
{"formula": "Ti4N3S", "space_group": "P6_3/mmc", "property": "optical response and colour of a metal", "method": {"name": "r²SCAN", "program": "dft", "known_error": "In our tests on 21 metals, its reflectance near 633 nm missed the measured one by 4 percentage points in the median, but by 19 to 28 in copper, TiN and AuAl₂, and in an earlier test by 38 in VN."}, "notes": ["The spectrum is that of independent particles, without local fields or spin–orbit coupling. The free electrons' damping isn't calculated, but taken as 0.1 eV. The transitions between bands are smeared by 0.1 eV, and their lifetimes, which would smooth peaks and dips, are left out.", "A reflectance is a flat surface's at normal incidence, and the colour is that of its mirror reflection in daylight. They and ε are means over polarisations. The film is free-standing and has that mean ε, and the sunlight is AM1.5G. The sphere is far smaller than the wavelength, and a value for a range is a mean over photon energy.", "The lowest plasmon is taken as the first energy at which ε₁ rises through zero with an ε₂ under 2, or under 5 if that zero is sharp. The strongest peak of energy loss can lie far higher. Over 8 eV ε₁ often grazes zero, so the plasmon can be many eV wide, and another zero could have counted. Its energy hasn't been tested against measurement."], "values": {"unscreened_plasma_energy_of_free_electrons_eV": 3.73, "least_unscreened_plasma_energy_over_polarisations_eV": 3.06, "polarisation_of_plasmon_and_onset": "across c", "lowest_plasmon_eV": 16.03, "interband_onset_eV": null, "reflectance_percent": {"450 nm": 50, "550 nm": 72, "633 nm": 76, "650 nm": 76}, "permittivity_at_633_nm": {"ε1": -20, "ε2": 16}, "interband_ε2": {"0.5 eV": 67, "0.75 eV": 39, "1 eV": 68, "1.25 eV": 45, "1.5 eV": 33, "2 eV": 14, "3 eV": 4.9, "5 eV": 8.3}, "plasmonic_quality_−ε1/ε2_at_633_nm": 1.2, "colour_CIELAB": {"L*": 88, "a*": -3, "b*": 18, "C*": 18}, "sunlight_absorbed_by_an_opaque_piece_percent": 33, "daylight_through_a_10_nm_film_percent": 35, "width_of_hyperbolic_range_eV": 0.0, "absorption_of_a_small_sphere_in_water_um2_per_um3": {"400 to 700 nm": 31, "700 to 1350 nm": 3.2}, "mean_interband_ε2_from_800_to_2500_nm": 48}, "structure": {"cell": {"a": 3.076, "c": 20.908}, "sites": [["Ti", "4e", 0, 0, 0.1679], ["Ti", "4f", "1/3", "2/3", 0.0594], ["N", "2a", 0, 0, 0], ["N", "4f", "1/3", "2/3", 0.6143], ["S", "2c", "1/3", "2/3", 0.25]], "relaxed_in": "r²SCAN", "starting_structure": "a calculated one from the Open Quantum Materials Database"}, "ground_state": {"method": "r²SCAN", "program": "dft", "energy_above_hull_meV_per_atom": 51, "magnetic_order": "none"}, "notes_on_the_results": {"notes": ["The free electrons' plasma energy is 3.73 eV (4.0 across c and 3.1 along c). The plasmon is given for light polarised across c, where the crystal conducts best. That polarisation's ε₁ first rises through zero at 0.73 eV, but with an ε₂ of 43 that is too damped to count as a plasmon. The lowest zero that is sharp, or has little loss, is the plasmon at 16.03 eV.", "Up to 8 eV, the mean ε₂ of the transitions between bands has a local peak of 68 at 1.0 eV. For light polarised across c, the ε₂ of the transitions between bands is already over 1 at 0.3 eV, the lowest energy that is looked at, so no onset is given. A clear window, in which it stays under 1 just above the plasmon, is looked for only where the plasmon lies under 5 eV.", "At 633 nm, depending on the polarisation, it reflects 74% across c and 81% along c, a contrast of 7 points.", "Between 0.5 and 5 eV, a small sphere of it in water absorbs with its most prominent peak at 2.85 eV, where its cross-section for each volume is 57 μm² per μm³ and ε is −3.1 + 5.1i for the polarisation that absorbs most. The sphere's plasmon needs ε₁ near −3.5 and a small ε₂.", "From 1.30 eV to 1.56 eV, ε₁ is negative for one polarisation and positive for another, and that is the widest of several such stretches. But to count as hyperbolic it has to be larger in size than ε₂ in both, and no such range is 0.05 eV wide. Within that stretch it comes nearest at 1.48 eV, where ε is −23 + 28i across c and 3.7 + 44i along c."]}, "run_times": {"this_property": ["r²SCAN single point with independent-particle optics (16 atoms, 588 k-points, 172 bands, k·p interpolation between the k-points): 2.0 min on 4 vCPUs (AMD EPYC)."]}}